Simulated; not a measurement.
{"formula": "InAlAs2", "space_group": "I-42d", "property": "relaxed structure and formation energy", "method": {"name": "r²SCAN+rVV10", "program": "dft", "known_error": "On compounds with a large volume per atom in our tests, it missed measured formation enthalpies by 0.06 eV per atom and volumes by 1.7% on average. Its competing phases and elements may have used one too. Put on one zero, their energies agreed within 0.13 meV per atom in nine of ten, but about one magnetic run in fifty ended in another state."}, "notes": ["A learned potential took the relaxation's first steps, and DFT finished it. No distortion of lower symmetry was looked for, except any that an order of spins or orbitals brings, so the crystal may be unstable against one.", "The hull is built from a list of measured and predicted phases of these elements, in the same method. Most of those were relaxed by a learned potential and then loosely by DFT, which in a few left the potential's cell as it was.", "The formation energy is relative to fcc In, fcc Al and grey As.", "The gap in r²SCAN+rVV10 is typically 20 to 30% too narrow, by our tests."], "structure": {"cell": {"a": 5.871, "c": 11.689}, "sites": [["In", "4a", 0, 0, 0], ["Al", "4b", 0, 0, 0.5], ["As", "8d", 0.2761, 0.25, 0.125]], "relaxed_in": "r²SCAN+rVV10", "before_relaxation": {"source": "a calculated one from the Alexandria database", "space_group": "I-42d", "cell": {"a": 5.954, "c": 11.856}, "sites": [["In", "4a", 0, 0, 0], ["Al", "4b", 0, 0, 0.5], ["As", "8d", 0.2767, 0.25, 0.125]]}}, "values": {"formation_energy_eV_per_atom": -0.485, "energy_above_hull_meV_per_atom": 0, "cohesive_energy_eV_per_atom": 3.61, "band_gap_eV": 1.34, "gap_is_direct": true, "least_direct_gap_eV": 1.34, "density_g_per_cm3": 4.81, "volume_Å3_per_atom": 25.18, "magnetic_order": "none", "dimensions_of_bonding": 3, "is_polar": false, "nearest_neighbours_Å": {"Al–As": 2.45, "In–As": 2.63}, "neighbours": {"In": "4 As at 2.63 Å [InAs₄ tetrahedron]", "Al": "4 As at 2.45 Å [AlAs₄ tetrahedron]", "As": "2 Al at 2.45 Å and 2 In at 2.63 Å"}, "lowest_mixture_of_other_formulas": [{"formula": "AlAs", "space_group": "F-43m", "share_of_atoms": 0.5, "formation_energy_eV_per_atom": -0.608, "structure_is_from": "the Materials Project"}, {"formula": "InAs", "space_group": "F-43m", "share_of_atoms": 0.5, "formation_energy_eV_per_atom": -0.36, "structure_is_from": "the Materials Project"}], "energy_above_that_mixture_meV_per_atom": 0}, "notes_on_the_results": {"notes": ["Through its 4 As, In shares corners with 4 In (In–As–In 104°) and 8 Al. Through its 4 As, Al shares corners with 8 In and 4 Al (Al–As–Al 115°).", "An estimate puts this formula's other structure higher. It rests on a stored DFT result in the DFT code's r²SCAN, shifted by a fit to the scale of the DFT code's r²SCAN+rVV10. Only the shift depends on a structure that a learned potential relaxed. The nearest is in space group R3m, and is estimated to lie about 20 meV per atom higher.", "The relaxed crystal is itself among the listed phases, one from Alexandria.", "No moments survive from a start with parallel spins.", "The band gap is direct, at Γ."]}, "run_times": {"relaxation_and_ground_state": ["The learned potential PET-MAD, first guess at the structure, which DFT may not use (8 atoms): 10 s on 4 vCPUs (AMD EPYC).", "r²SCAN+rVV10 single point, 2 runs (8 atoms): 9 s (200 k-points) and 19 s (75 k-points, spin-polarised) on 4 vCPUs.", "r²SCAN+rVV10 relaxation (8 atoms, 75 k-points, 5 steps): 12 s on 4 vCPUs (AMD EPYC).", "r²SCAN+rVV10 single point with band energies, 2 runs (8 atoms, 75 k-points): 13 s (bands at 49 k-points) and 13 s (bands at 13 k-points) on 4 vCPUs.", "Together these used 5.1 vCPU-minutes."]}}